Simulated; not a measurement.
{"formula": "Ta4FeAl", "space_group": "P4/mcc", "property": "altermagnetism and spin splitting", "method": {"name": "r²SCAN", "program": "dft", "known_error": "Its classing of a given order agreed with a second analysis for all 137 antiferromagnets in our tests, so it is as sure as the calculated order and structure."}, "notes": ["The values leave out spin–orbit coupling.", "The remaining notes are on the crystal's structure and ground state.", "r²SCAN puts the magnetic metals Cr, Fe and Co too low in energy beside many of their compounds, so one that has been made can seem unstable, most of all where that element is among its competing phases.", "r²SCAN can give a metal moments that are too large, or that the real one lacks, and can choose the wrong order."], "structure": {"cell": {"a": 6.299, "c": 5.011}, "sites": [["Ta", "8m", 0.1452, 0.3297, 0], ["Fe", "2a", 0, 0, 0.25], ["Al", "2c", 0.5, 0.5, 0.25]], "relaxed_in": "r²SCAN", "starting_structure": "a calculated one from the Alexandria database"}, "values": {"is_altermagnet": false, "largest_spin_moment_within_a_sphere_μB": 1.66}, "ground_state": {"method": "r²SCAN", "program": "dft", "energy_above_hull_meV_per_atom": 79, "magnetic_order": "antiferromagnetic"}, "notes_on_the_results": {"notes": ["In the calculated order, spins are parallel out to 5.01 Å, and opposed in all of the Fe–Fe pairs at 6.30 Å and in all at 6.78 Å. The real crystal's pattern can be another.", "It isn't an altermagnet, since a translation takes one spin's atoms to the other's, which makes the two spins' bands the same at every k-point. None of the orders that were searched is one."]}}